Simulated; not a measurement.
{"step": "Ti(CH3CH(CH3)O)2* → Ti(CH3CH(CH3)O)(CH3C(CH3)O)* + H*", "face": "C54-TiSi₂(131)", "about": "Part of a network of reactions for the thermal atomic layer deposition of TiSi2 on itself. The slab was cut from the crystal at rev-vdW-DF2's lattice (a = 4.805, b = 8.267, c = 8.541 Å), and is 7.5 Å thick, with its lowest 50% of atoms held and Si and Ti outermost. In rev-vdW-DF2 its surface energy is 10% above that of the lowest face that was tried, (111), at chemical potentials midway between those of the film's equilibria with its two neighbouring solids. In rev-vdW-DF2's tests of this slab with Cl, CO and an adatom, a finer k-mesh than the energies' moved an energy of adsorption by up to 0.01 eV (0.8%), a wider cell (where the site was the same) by 0.008 eV (0.5%), and more held layers by 0.01 eV (0.7%), where the percentages are of those energies' mean size. By rev-vdW-DF2's static energies this ending would take up more Si even at the film's Si-poor limit, so a lone fragment here binds to a face that would probably be partly covered. The film is taken to be this form of the crystal, though it may grow in another, or be amorphous.", "method": "Plane-wave PAW DFT in our DFT code. rev-vdW-DF2 made the structures and vibrations, from starts that learned potentials proposed, and r²SCAN+rVV10, optB88-vdW and RPBE are single points on those structures. optB88-vdW is close kin to rev-vdW-DF2, so their agreement shows little, and RPBE has no dispersion, so it binds large fragments too weakly. A star marks what is adsorbed. Each fragment is alone in its cell on a clean face, where a film that grows is crowded and rough. Energies are electronic, with no zero-point energy unless they say so. The slab is Ti24Si48, with its lowest 36 atoms held, in a cell of 1.11 nm² by 25 Å, with a dipole correction. Its k-mesh is 2×2 shifted for structures and 3×3 shifted for energies, which are extrapolated from a Gaussian smearing of 0.2 eV. Each energy had a search for lower electronic states. rev-vdW-DF2's also tested for a magnet, and the other methods have spin only where it found one. Wavenumbers are with the slab held still, so by the reduced mass the stretch of a bond to one of its atoms is too low, by up to about half where that atom is much the lighter. Reactants and products are each at their lowest found, and apart, from runs that aren't among those timed here. Atoms count as bonded within 1.22 times the sum of their covalent radii plus 0.1 Å, and hollows of different stacking aren't told apart.", "search": "The learned potential PET-MAD began 18 scans and 40 guesses with the bonds half made, and refined the lowest, which it also tried at 24 other places. Another learned potential climbed from 32 copies of the lowest tops. DFT tried 3 of the lowest paths, and a lower one may exist. Moves between sites and conformers are taken to be faster than the step. One calculator jumped between all these structures, which is the likely cause of any warning on its trajectory's energy.", "known_errors": ["Against 15 barriers of small molecules on Ru, Rh, Ir and NiAl, derived from measurements (three are those of functionals that match molecular beams, one of them RPBE), the mean absolute error was 0.41 eV (46% of the mean size) in rev-vdW-DF2, 0.50 (55%) in r²SCAN+rVV10, 0.35 (39%) in optB88-vdW and 0.16 (18%) in RPBE. On average rev-vdW-DF2 put the 7 from the gas 0.56 eV (77%) too low, the 5 splittings on the surface 0.29 eV (31%) too low and the 3 recombinations 0.28 eV (22%) too high. In rev-vdW-DF2, 29 differences between them of over 0.2 eV (0.87 on average) were 58% off, and 86% had the right sign. So rev-vdW-DF2 missed our pass mark (0.2 eV and 25%, with differences under 50% off and 85% right in sign). RPBE met it. Trends between faces are barely tested. No measured case had a halogen, a precursor or a large ligand, or was on Mo or a silicide.", "In all 26 whole reactions that were checked against tabulated enthalpies (of metal halides, carbonyls and RuO₄), all four methods put the way from the gaseous precursor to the film too far uphill, by a mean 1.6 to 1.9 eV a molecule (47% to 57% of the mean size). Their spread doesn't show this error, and how it's shared among the steps is unknown.", "A random 162 steps were searched again on PET-MAD alone, about three times as hard and from another seed. In rev-vdW-DF2 its top was over 0.1 eV lower (about 14% of a typical barrier) in 24, and that much higher in 11. Only 10 of the lower ones were converged saddles that lead to the products, and those were at most 0.5 eV lower.", "As a test of the program alone, VASP made r²SCAN+rVV10 single points on the same structures for 1099 steps of smaller fragments without spin. Its barriers differed from our DFT code's by a mean 0.004 eV (0.6% of their mean size), and by at most 0.03."], "outcome": "The top is a saddle that was converged on DFT's forces, with a negative curvature along its mode. DFT relaxations from its two sides gave the structures before and after it. Those could stop at 0.05 eV/Å, so either may be a shelf and no true minimum.", "top_above_the_reactants_eV": {"rev-vdW-DF2": 0.91, "r²SCAN+rVV10": 0.96, "optB88-vdW": 0.99, "RPBE": 1.11, "range": "0.20 eV, 20% of their mean size (0.08 eV without RPBE)"}, "reaction_energy_eV": {"rev-vdW-DF2": 0.41, "r²SCAN+rVV10": 0.45, "optB88-vdW": 0.43, "RPBE": 0.55, "range": "0.14 eV, 30% of their mean size (0.04 eV without RPBE)", "signs": "agree"}, "rates": {"about": "By transition-state theory, at kT/h over the highest in free energy of the top and the two sides, with no tunnelling, diffusion or count of equivalent paths. Where two fragments meet, a constant is per site, and is to be multiplied by both coverages. The adsorbate's atoms vibrate harmonically on a rigid slab, with imaginary modes and those under 50 cm⁻¹ raised to that, which understates the entropy of what is loosely bound.", "°C": [200, 300, 400], "forward": {"rev-vdW-DF2_zero_point_change_to_the_top_eV": -0.18, "rev-vdW-DF2_prefactor_over_the_top_at_300_°C_per_s": "1.2e+12", "log10_rate_constant_per_s": {"rev-vdW-DF2": [4.1, 5.6, 6.6], "r²SCAN+rVV10": [3.7, 5.2, 6.3], "optB88-vdW": [3.4, 4.9, 6.0], "RPBE": [2.1, 3.9, 5.2], "range": [2.0, 1.7, 1.4], "range_without_RPBE": [0.7, 0.7, 0.6]}}, "backward": {"rev-vdW-DF2_zero_point_change_to_the_top_eV": 0.0, "rev-vdW-DF2_prefactor_over_the_top_at_300_°C_per_s": "5.3e+12", "log10_rate_constant_per_s": {"rev-vdW-DF2": [7.3, 8.3, 9.0], "r²SCAN+rVV10": [7.3, 8.3, 9.0], "optB88-vdW": [6.7, 7.8, 8.6], "RPBE": [6.8, 7.8, 8.6], "range": [0.6, 0.5, 0.4], "range_without_RPBE": [0.6, 0.5, 0.4]}}}, "in_rev-vdW-DF2": {"apart": {"Ti(CH3CH(CH3)O)2*": "Ti to 3 Si and 2 Ti; O to 1 Ti (×2)", "Ti(CH3CH(CH3)O)(CH3C(CH3)O)*": "Ti to 3 Si and 2 Ti; O to 1 Ti (×2)", "H*": "H to 2 Ti"}, "along_the_path": {"before": {"eV_against_the_top_on_the_structures_mesh": -0.8, "parting_C17–H18_Å": 1.11, "bonded": "Ti to 3 Si and 2 Ti; O to 1 Ti (×2)"}, "top": {"eV_against_the_top_on_the_structures_mesh": 0.0, "parting_C17–H18_Å": 1.65, "bonded": "Ti to 3 Si and 2 Ti; O to 1 Ti (×2); H to 1 Si"}, "after": {"eV_against_the_top_on_the_structures_mesh": -0.35, "parting_C17–H18_Å": 3.02, "bonded": "Ti to 3 Si and 2 Ti; O to 1 Ti (×2); H to 1 Si"}}, "at_the_top": {"bonds_to_the_slab_Å": {"Ti1–Si(s)": [2.58, 2.59, 2.79], "Ti1–Ti(s)": [2.9, 2.98], "O12–Ti(s)": [2.03], "H18–Si(s)": [1.88], "O23–Ti(s)": [1.99]}, "own_bonds_Å": {"C2–C6": 1.52, "C6–C8": 1.52, "Ti1–O12": 2.0, "C6–O12": 1.45, "Ti1–C17": 2.19, "C13–C17": 1.52, "Ti1–H18": 1.81, "C17–C19": 1.5, "Ti1–O23": 2.09, "C17–O23": 1.39}, "bader_charge_e": -0.22, "bader_charges_e": {"Ti1": 1.44, "C2": 0.01, "C6": 0.48, "C8": 0.02, "O12": -1.18, "C13": -0.01, "C17": 0.37, "C19": 0.02, "O23": -1.16}, "work_function_eV": {"clean": 4.38, "with_it": 3.22}, "d_band_centre_of_the_bonded_atoms_when_clean_eV": 0.95, "largest_move_of_a_slab_atom_Å": 0.15, "wavenumbers_cm-1": "761i 36 68 83 89 104 124 129 151 167 187 192 205 234 246 253 288 302 318 365 402 424 450 472 518 536 765 816 851 899 911 915 919 940 978 1053 1087 1121 1152 1169 1211 1299 1328 1347 1348 1360 1363 1393 1416 1421 1423 1424 1436 1444 1450 1549 2879 2883 2915 2919 2923 2926 2982 2994 2996 3006 3008 3011 3019", "structure_Å": "Ti1 0.00 0.00 1.55; C2 -1.90 -3.65 3.11; H3 -2.75 -3.74 2.42; H4 -1.07 -4.25 2.71; H5 -2.19 -4.05 4.09; C6 -1.49 -2.19 3.25; H7 -0.65 -2.13 3.97; C8 -2.63 -1.30 3.72; H9 -3.46 -1.35 3.00; H10 -2.32 -0.25 3.81; H11 -3.00 -1.64 4.70; O12 -0.99 -1.68 1.99; C13 0.77 0.57 4.10; H14 -0.05 0.97 4.71; H15 0.54 -0.49 3.85; H16 1.69 0.52 4.71; C17 1.02 1.42 2.87; H18 -0.22 1.78 1.84; C19 1.29 2.87 3.14; H20 1.36 3.45 2.21; H21 2.24 2.98 3.68; H22 0.48 3.30 3.76; O23 1.89 0.78 2.00; Si(s) 0.85 -1.07 -0.66; Si(s) -1.85 0.16 -0.54; Si(s) -0.28 2.03 -0.02; Ti(s) 2.32 0.90 0.06; Ti(s) -1.29 -2.24 0.06"}}, "run_times": ["a search for a fragment's poses with the learned potential PET-MAD (95 atoms): 1,161 s on 16 vCPUs (Intel Xeon).", "a search for a step's saddles with the learned potential PET-MAD (95 atoms): 513 s on 16 vCPUs (AMD EPYC).", "rev-vdW-DF2 search for a saddle and its ends in our DFT code, with the learned potential PET-MAD choosing the steps, 2 runs (95 atoms): 783 to 917 s each on 16 vCPUs (AMD EPYC, Intel Xeon).", "rev-vdW-DF2 relaxation of a slab in our DFT code (72 atoms): 31 s on 16 vCPUs (AMD EPYC).", "rev-vdW-DF2 single point on a slab in our DFT code, with a search for lower electronic states, 3 runs (72 to 95 atoms): 14 to 344 s each on 16 vCPUs (AMD EPYC, Intel Xeon).", "r²SCAN+rVV10 single point on a slab in our DFT code, with a search for lower electronic states, 2 runs (72 to 95 atoms): 104 to 124 s each on 16 vCPUs (AMD EPYC).", "optB88-vdW single point on a slab in our DFT code, with a search for lower electronic states, 2 runs (72 to 95 atoms): 31 to 54 s each on 16 vCPUs (AMD EPYC, Intel Xeon).", "RPBE single point on a slab in our DFT code, with a search for lower electronic states, 2 runs (72 to 95 atoms): 40 to 61 s each on 16 vCPUs (Intel Xeon).", "searches for saddles and their ends with a learned potential, and not DFT (95 atoms): 33 s on one shared H100.", "rev-vdW-DF2 force constants of an adsorbate by finite differences in our DFT code, 4 runs (95 atoms): 438 to 1,236 s each on 16 vCPUs (AMD EPYC, Intel Xeon)."]}